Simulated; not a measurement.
{"formula": "Y4GaSbS9", "space_group": "Aea2", "property": "refractive index and optical absorption", "method": {"name": "r²SCAN by independent particles, moved to HSE06's gap, without excitons, local fields, phonons or spin–orbit coupling", "program": "dft", "known_error": "In our tests on 54 crystals with direct gaps over 1.2 eV, it missed the refractive index measured below the gap by 3% on average, while Abbe numbers were about a quarter too high, and absorption near the edge was often only half the measured."}, "notes": ["Local fields, which are strong in a molecule or a molecular ion, would lower the index most along its bonds, and can halve the birefringence. If p, d or f levels of Sb form a band edge, spin–orbit coupling mixes them, which can brighten a weak or forbidden transition, though not one that parity forbids.", "The onsets share the error of HSE06's gap. In our tests on 150 semiconductors to which it gave 1 to 4 eV, HSE06 missed the measured gap by 0.3 eV on average, and was up to about 1 eV too narrow in ionic ones.", "Coordinates of k are in the reciprocal axes of the conventional cell.", "The remaining notes are on the crystal's structure and ground state.", "The gap in r²SCAN is typically 20 to 30% too narrow, by our tests."], "caution": "Some of these results are doubtful; see the notes after them.", "values": {"refractive_index_at_long_wavelengths": 2.64, "electronic_permittivity": 6.95, "refractive_index_at_589_nm": 2.82, "refractive_index_at_589_nm_by_polarisation": {"along a": 2.9, "along b": 2.83, "along c": 2.74}, "birefringence_at_long_wavelengths": 0.123, "birefringence_at_589_nm": 0.163, "abbe_number": 11, "onset_of_direct_absorption_at_1_per_μm_eV": 3.21, "onset_above_band_gap_eV": 0.05, "onset_of_direct_absorption_at_10_per_μm_eV": 3.4, "direct_absorption_at_589_nm_per_μm": 0, "efficiency_of_an_ideal_solar_cell_0.5_μm_thick_by_direct_absorption_percent": 2.7}, "structure": {"cell": {"a": 13.515, "b": 13.885, "c": 14.133}, "sites": [["Y", "8b", 0.0992, 0.1713, 0], ["Y", "8b", 0.104, 0.1096, 0.453], ["Y", "8b", 0.1868, 0.1658, 0.7187], ["Y", "8b", 0.1891, 0.3902, 0.4917], ["Ga", "8b", 0.0901, 0.3946, 0.227], ["Sb", "8b", 0.1143, 0.4209, 0.7633], ["S", "4a", 0, 0, 0.0079], ["S", "4a", 0, 0, 0.6344], ["S", "8b", 0.0141, 0.1926, 0.8192], ["S", "8b", 0.0699, 0.2543, 0.5744], ["S", "8b", 0.0817, 0.0943, 0.2567], ["S", "8b", 0.0994, 0.4099, 0.936], ["S", "8b", 0.1881, 0.3005, 0.1321], ["S", "8b", 0.1969, 0.4862, 0.3154], ["S", "8b", 0.2446, 0.232, 0.3872], ["S", "8b", 0.2464, 0.0579, 0.0709]], "relaxed_in": "r²SCAN", "starting_structure": "a measured one from the Crystallography Open Database"}, "ground_state": {"method": "r²SCAN", "program": "dft", "energy_above_hull_meV_per_atom": 0, "magnetic_order": "none"}, "notes_on_the_results": {"notes": ["Every transition is moved up by 0.52 eV, which makes the least direct gap 3.19 eV, as in HSE06. The band gap in HSE06 is 3.16 eV, and without phonons nothing is absorbed between the two.", "The transition across r²SCAN's least direct gap, at a point near k = (0.29, 0, 0.01), is forbidden or nearly so: its Kane energy 2|p|²/m is under 0.01 eV. The first transition at that point whose mean Kane energy is 1 eV or more lies 0.48 eV higher.", "The polarisations' onsets lie close together: their spread, from where one reaches 1 per μm to where all do, is 0.02 eV.", "Up to 10 eV, the mean ε₂, smoothed by 0.1 eV, has a peak of 10 at 5.6 eV.", "Sunlight (AM1.5G) offers 1.2 mA/cm² above the band gap of 3.16 eV, of which a film 500 nm thick on a mirror, with no reflection at its front, absorbs 1.0. With only the radiative loss of a perfect absorber with that gap, a film's efficiency would be 2.7%.", "Spin–orbit coupling, which is left out, narrows the least direct gap by 0.07 eV, and may move the onsets by as much."]}, "run_times": {"this_property": ["HSE06 single point with band energies (60 atoms, 4 k-points, bands at 6 k-points): 92 s on 32 vCPUs (AMD EPYC).", "r²SCAN single point with independent-particle optics (60 atoms, 16 k-points, 579 bands, k·p interpolation between the k-points): 3.2 min on 16 vCPUs (AMD EPYC).", "r²SCAN single point with independent-particle optics (60 atoms, 16 k-points, 1 k-point for the optics, 192 empty bands): 1.9 min on 16 vCPUs (AMD EPYC).", "Together these used 2.2 vCPU-hours."]}}